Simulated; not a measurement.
{"series": "Guests making the same hops into vacancies of amorphous Ru₈₀P₂₀, in which only the guest changes", "guest": "Al", "host": "amorphous Ru₈₀P₂₀", "what": "One Al atom on a site of Ru, hopping into a vacancy of that site's element beside it. A real glass needn't diffuse by vacancies, which can close up, above all when it's warm.", "method": "Plane-wave PAW DFT in our DFT code, in neutral cells at the host's own lattice, with a Gaussian smearing of 0.1 eV and no vibrational terms. r²SCAN relaxed the atoms to about 0.025 eV/Å, and ran climbing-image elastic bands to 0.06, at the one k-point (¼, ¼, ¼) and without the program's default test that a top has only one unstable direction. Its energies are single points with a search for lower electronic states, on a shifted 2×2×2 mesh, with a smooth cutoff centred on 510 eV, and are extrapolated to no smearing. PBEsol and RPBE have the same structures, scaled to the host's volume in that functional, with no relaxation or search of their own, so a very low barrier can come out negative. They start from r²SCAN's state, or for a foreign guest from V to Ni afresh, with a moment on it.", "search": "The learned potential PET-MAD-S 1.6 tried 96 random vacancies, each with up to three of its nearest like atoms. 89 stayed open at both ends of a hop with a barrier, and each took its easiest such hop. r²SCAN ran 12 of them for the host's own atom, and these are among those that it confirmed. So they aren't a fair sample of all its sites, and probably favour that atom over a guest. A guest starts from that atom's band. The potential also relaxed three bowed paths for it, and r²SCAN ran the lowest that went another way, if that was about as low. Other neighbours' hops, and the vacancy's way back round the guest, weren't tried.", "definitions": "The substitution energy is that of exchanging a host atom for the guest, with both elements as reservoirs. It and the binding count from any lower state to which the host relaxed once its atom was put back (host_settled_by_eV). A vacancy's formation energy is against its own element too. The binding is positive where the guest makes the vacancy cheaper to form. The barrier is the path's top over its start. The activation over the host's own atom is the guest's barrier, less that atom's on the same hop and less the binding. An element's reference is its crystal, relaxed in each functional: face-centred cubic Al; hexagonal close-packed Ru. A rate is (kT/h) exp(−barrier/kT), with that prefactor assumed, for a guest that is already at the start. It ignores the hop back, and so is no rate of diffusion. Neighbours lie within 0.45 Å of the sum of the two covalent radii. Charges and volumes are Bader's, and are null where the program warned of unstable basins at or beside the guest, and for Be, whose charges proved erratic. Moments are Hirshfeld's, and in a host that is otherwise no magnet a small one on the cell alone may be an artefact. atoms_near lists those within 3.6 Å of the guest, by their x, y and z from it in Å. band is at the one k-point, and gives each image's distance of the guest from its start in Å, and its energy in eV. Of the other bands, an unfinished one was usually stopped as too high, so its top is no saddle, and one to no well ends under 0.05 eV below its top. band's_warnings are the program's own codes. estimated_change_at_a_relaxed_volume_eV comes from the pressures and the bulk modulus, and isn't included in any value.", "lab_check": "This missed its check. In 16 cases in Pd–Cu–Si and Fe–Ni–B glasses, changes between guests in the main method's mean activation over the host's own atom were set against those in measured activation energies of diffusion (as tabulated by Faupel et al., Rev. Mod. Phys., 2003). They were off by a mean of 0.92 eV, or 105% of their measured size, and 20 of the 45 over 0.3 eV had the right sign. No barrier, binding, substitution energy or vacancy's energy was checked by itself.", "known_errors": "Sites differ, and one guest's barriers in one host scatter by a median 60% of their mean. A missed path leaves a barrier too high. Twice as many bowed paths from another seed moved 48 barriers by a mean of 0.000 eV (0.0% of their mean size). Going from the one k-point to the mesh moved 1309 barriers of voids and vacancies by a mean of 0.05 eV (5% of their mean size), and a 3×3×3 mesh then moved 16 voids' barriers by a mean of 0.02 eV (1% of their mean size). VASP's r²SCAN, on the same structures, differed from 23 barriers by a mean of 0.005 eV (0.5% of their mean size). The test of a top's order left 13 voids' barriers unchanged, 12 of them in metallic glasses. Three more, in trial cells of nitrides, gave no comparison, as the repeat found a lower start. No larger cell was tried.", "the_host": {"cells": "3 periodic cells with no surface, chosen from four or five for a low energy and no strong Bragg peak, though so small a cell can be partly ordered or demixed. Learned potentials quenched them from the melt (NEP89, under 1 GPa, at about 2 and 40 K/ps). The learned PET-MAD-S 1.6 annealed each briefly and kept whichever of 500 or more local disturbances, swaps of unlike atoms among them, lowered it, and r²SCAN relaxed it to about zero stress. Such a glass can still settle further, and a deposited film can be more porous, less pure or crystalline.", "atoms_in_a_cell": {"P": 20, "Ru": 80}, "in_r²SCAN_without_spin": {"density_g_cm3": 10.66, "one_cell's_rough_bulk_modulus_GPa": 290, "states_at_the_Fermi_level_per_eV_and_atom": 0.82, "mean_Bader_charges_e": {"P": -0.18, "Ru": 0.04}}}, "over_the_hops": {"on_Ru_sites": {"substitution_energy_eV": {"count": 4, "mean": {"r²SCAN": -1.3, "PBEsol": -1.2, "RPBE": -1.21}, "r²SCAN's_range": [-1.65, -1.03], "r²SCAN's_standard_error": 0.14, "methods'_agreement_beyond_0.05_eV": {"on_each_member's_sign": {"agree": 4, "disagree": 0}, "on_each_pair's_order": {"agree": 6, "disagree": 0}}}, "binding_to_the_vacancy_eV": {"count": 4, "mean": {"r²SCAN": 0.15, "PBEsol": 0.19, "RPBE": 0.15}, "r²SCAN's_range": [0.03, 0.28], "r²SCAN's_standard_error": 0.06, "methods'_agreement_beyond_0.05_eV": {"on_each_member's_sign": {"agree": 3, "disagree": 0, "too_close_to_tell": 1}, "on_each_pair's_order": {"agree": 4, "disagree": 0, "too_close_to_tell": 2}}}, "barrier_eV": {"count": 4, "mean": {"r²SCAN": 0.48, "PBEsol": 0.38, "RPBE": 0.43}, "r²SCAN's_range": [0.32], "r²SCAN's_standard_error": 0.09, "methods'_agreement_beyond_0.05_eV": {"on_each_member's_sign": {"agree": 4, "disagree": 0}, "on_each_pair's_order": {"agree": 5, "disagree": 0, "too_close_to_tell": 1}}}, "activation_over_the_host's_own_atom_eV": {"count": 4, "mean": {"r²SCAN": -0.65, "PBEsol": -0.77, "RPBE": -0.63}, "r²SCAN's_range": [-1.26, -0.21], "r²SCAN's_standard_error": 0.22, "methods'_agreement_beyond_0.05_eV": {"on_each_member's_sign": {"agree": 4, "disagree": 0}, "on_each_pair's_order": {"agree": 6, "disagree": 0}}}}}, "hops": [{"hop": 1, "cell": 1, "between_sites_of": "Ru", "barrier_eV": {"PBEsol": 0.54, "RPBE": 0.58}, "end_over_start_eV": {"r²SCAN": 0.6, "PBEsol": 0.49, "RPBE": 0.51}, "substitution_energy_eV": {"r²SCAN": -1.39, "PBEsol": -1.24, "RPBE": -1.27}, "binding_to_the_vacancy_eV": {"r²SCAN": 0.28, "PBEsol": 0.27, "RPBE": 0.27}, "activation_over_the_host's_own_atom_eV": {"r²SCAN": -1.26, "PBEsol": -1.51, "RPBE": -1.26}, "barrier_of_the_host's_own_atom_eV": {"PBEsol": 1.78, "RPBE": 1.57}, "vacancy's_formation_energy_with_no_guest_eV": {"r²SCAN": 1.56, "PBEsol": 1.79, "RPBE": 1.5}, "log10_of_the_hop's_rate_per_s": {"100 °C": {"r²SCAN": 3.6, "PBEsol": 5.5, "RPBE": 5.1, "spread": 1.9}, "400 °C": {"r²SCAN": 8.0, "PBEsol": 9.1, "RPBE": 8.8, "spread": 1.1}}, "in_r²SCAN": {"with_no_vacancy": {"distance_from_the_site_Å": 0.3, "neighbours": {"P": {"count": 1, "shortest_Å": 2.56, "mean_Å": 2.56}, "Ru": {"count": 9, "shortest_Å": 2.56, "mean_Å": 2.67}}, "charge_e": 2.06, "volume_Å³": 5.3, "moment_μB": 0.0}, "at_the_start": {"neighbours": {"P": {"count": 1, "shortest_Å": 2.54, "mean_Å": 2.54}, "Ru": {"count": 9, "shortest_Å": 2.53, "mean_Å": 2.72}}, "charge_e": 1.98, "volume_Å³": 5.9, "moment_μB": 0.0}, "at_the_top": {"neighbours": {"P": {"count": 2, "shortest_Å": 2.58, "mean_Å": 2.64}, "Ru": {"count": 9, "shortest_Å": 2.54, "mean_Å": 2.74}}, "charge_e": 2.0, "volume_Å³": 6.0, "moment_μB": 0.0, "atoms_near": "Ru -1.71 -0.05 -1.87; Ru 2.19 -1.33 -0.23; P 0.49 2.52 0.20; Ru 0.36 -1.76 1.90; Ru -2.57 -0.50 0.60; P -1.06 -0.12 2.48; Ru 0.83 -0.40 -2.54; Ru 2.35 1.35 -0.59; Ru -1.89 2.07 -0.12; Ru 2.11 0.39 1.93; Ru 0.14 2.23 -2.13; Ru -0.18 2.06 2.36"}, "moving_most_across_the_top": "Ru, 4.6 Å from the guest", "at_the_end": {"neighbours": {"P": {"count": 2, "shortest_Å": 2.53, "mean_Å": 2.58}, "Ru": {"count": 9, "shortest_Å": 2.57, "mean_Å": 2.71}}, "charge_e": 2.03, "volume_Å³": 5.6, "moment_μB": 0.0}, "jump_Å": 2.53, "neighbours_left_behind": 6, "other_atoms_that_moved_over_1_Å": [], "band": [[0.0, 0.0], [0.2, 0.3], [0.6, 0.37], [0.9, 0.17], [1.6, 0.36], [2.3, 0.29], [2.4, 0.6], [2.4, 0.76], [2.5, 0.71]], "moved_with_spin": false, "rise_in_the_cell's_pressure_from_start_to_top_GPa": -0.13, "estimated_change_at_a_relaxed_volume_eV": {"barrier": 0.0}}}, {"hop": 2, "cell": 1, "between_sites_of": "Ru", "barrier_eV": {"r²SCAN": 0.57, "PBEsol": 0.4, "RPBE": 0.47}, "end_over_start_eV": {"r²SCAN": 0.44, "PBEsol": 0.34, "RPBE": 0.37}, "substitution_energy_eV": {"r²SCAN": -1.65, "PBEsol": -1.56, "RPBE": -1.54}, "binding_to_the_vacancy_eV": {"r²SCAN": 0.22, "PBEsol": 0.25, "RPBE": 0.2}, "activation_over_the_host's_own_atom_eV": {"r²SCAN": -0.21, "PBEsol": -0.34}, "barrier_of_the_host's_own_atom_eV": {"r²SCAN": 0.57, "PBEsol": 0.5, "RPBE": 0.5}, "vacancy's_formation_energy_with_no_guest_eV": {"r²SCAN": 1.53, "PBEsol": 1.74, "RPBE": 1.46}, "log10_of_the_hop's_rate_per_s": {"100 °C": {"r²SCAN": 5.1, "PBEsol": 7.4, "RPBE": 6.5, "spread": 2.3}, "400 °C": {"r²SCAN": 8.9, "PBEsol": 10.1, "RPBE": 9.6, "spread": 1.2}}, "in_r²SCAN": {"with_no_vacancy": {"distance_from_the_site_Å": 0.1, "neighbours": {"Ru": {"count": 10, "shortest_Å": 2.5, "mean_Å": 2.66}}, "charge_e": 1.99, "volume_Å³": 5.5, "moment_μB": 0.0}, "at_the_start": {"neighbours": {"Ru": {"count": 9, "shortest_Å": 2.6, "mean_Å": 2.73}}, "charge_e": 1.86, "volume_Å³": 7.3, "moment_μB": 0.0, "cell's_moment_μB": 0.8, "atoms_near": "Ru -2.06 1.56 -0.27; Ru 1.42 0.42 2.14; Ru -0.03 1.46 -2.18; Ru 0.50 -2.04 1.60; Ru -0.78 -2.53 -0.78; Ru -1.26 -0.31 2.44; Ru -1.88 -0.38 -2.02; Ru -0.54 2.22 1.69; Ru 1.55 2.49 -0.24; P 1.44 -0.23 -2.72; Ru -3.18 -0.65 0.45"}, "at_the_top": {"neighbours": {"P": {"count": 1, "shortest_Å": 2.6, "mean_Å": 2.6}, "Ru": {"count": 7, "shortest_Å": 2.58, "mean_Å": 2.79}}, "charge_e": 1.77, "volume_Å³": 8.2, "moment_μB": 0.0, "atoms_near": "Ru 0.15 0.70 2.48; P -0.01 0.04 -2.60; Ru 0.28 2.68 0.12; Ru -0.77 -1.78 1.92; Ru 0.26 -2.05 -1.89; Ru -1.35 1.73 -1.77; Ru 2.11 -0.90 1.73; Ru -2.04 -2.22 -0.36; Ru 1.47 1.81 -2.14; P 0.03 -3.30 0.20; Ru 3.36 0.08 -0.39; Ru 2.26 -2.58 -0.30; Ru 2.57 1.76 1.57; Ru -3.16 -0.13 -1.60"}, "moving_most_across_the_top": "the guest", "at_the_end": {"neighbours": {"P": {"count": 1, "shortest_Å": 2.61, "mean_Å": 2.61}, "Ru": {"count": 9, "shortest_Å": 2.59, "mean_Å": 2.82}}, "charge_e": 1.86, "volume_Å³": 7.5, "moment_μB": 0.0}, "jump_Å": 2.07, "neighbours_left_behind": 6, "other_atoms_that_moved_over_1_Å": [], "band": [[0.0, 0.0], [0.2, 0.05], [0.6, 0.25], [1.1, 0.52], [1.4, 0.54], [1.7, 0.48], [2.1, 0.42]], "moved_with_spin": false, "rise_in_the_cell's_pressure_from_start_to_top_GPa": -0.63, "estimated_change_at_a_relaxed_volume_eV": {"barrier": -0.02}}}, {"hop": 3, "cell": 2, "between_sites_of": "Ru", "barrier_eV": {"r²SCAN": 0.32, "PBEsol": 0.27, "RPBE": 0.3}, "end_over_start_eV": {"r²SCAN": 0.05, "PBEsol": 0.1, "RPBE": 0.06}, "substitution_energy_eV": {"r²SCAN": -1.03, "PBEsol": -0.97, "RPBE": -0.98}, "binding_to_the_vacancy_eV": {"r²SCAN": 0.09, "PBEsol": 0.14, "RPBE": 0.1}, "activation_over_the_host's_own_atom_eV": {"r²SCAN": -0.45, "PBEsol": -0.52, "RPBE": -0.41}, "barrier_of_the_host's_own_atom_eV": {"r²SCAN": 0.67, "PBEsol": 0.65, "RPBE": 0.62}, "vacancy's_formation_energy_with_no_guest_eV": {"r²SCAN": 1.16, "PBEsol": 1.36, "RPBE": 1.12}, "log10_of_the_hop's_rate_per_s": {"100 °C": {"r²SCAN": 8.6, "PBEsol": 9.2, "RPBE": 8.8, "spread": 0.6}, "400 °C": {"r²SCAN": 10.8, "PBEsol": 11.1, "RPBE": 10.9, "spread": 0.3}}, "in_r²SCAN": {"with_no_vacancy": {"distance_from_the_site_Å": 0.2, "neighbours": {"P": {"count": 1, "shortest_Å": 2.58, "mean_Å": 2.58}, "Ru": {"count": 9, "shortest_Å": 2.55, "mean_Å": 2.75}}, "charge_e": 1.98, "volume_Å³": 6.0, "moment_μB": 0.0}, "at_the_start": {"neighbours": {"P": {"count": 1, "shortest_Å": 2.58, "mean_Å": 2.58}, "Ru": {"count": 7, "shortest_Å": 2.51, "mean_Å": 2.7}}, "charge_e": 1.9, "volume_Å³": 6.8, "moment_μB": 0.0, "atoms_near": "Ru -1.61 -1.60 1.07; P 1.07 2.35 0.06; Ru 1.33 -1.94 1.19; Ru -2.11 1.28 -0.99; Ru -0.04 -2.35 -1.28; Ru 2.67 0.25 0.20; Ru -0.87 -0.32 -2.68; P -2.41 -1.09 -1.04; Ru 1.06 1.54 2.26; Ru -1.01 2.81 0.92; Ru -0.56 -0.48 3.09; Ru -2.81 0.88 1.51; Ru -0.25 2.18 -2.48"}, "at_the_top": {"neighbours": {"P": {"count": 2, "shortest_Å": 2.64, "mean_Å": 2.66}, "Ru": {"count": 8, "shortest_Å": 2.37, "mean_Å": 2.73}}, "charge_e": 2.02, "volume_Å³": 6.2, "moment_μB": 0.0, "atoms_near": "Ru 1.75 0.54 1.50; Ru -1.97 -0.13 -1.55; Ru -1.37 -2.15 0.03; Ru 0.49 0.82 -2.44; P -0.21 2.35 1.18; P -0.10 -1.55 -2.18; Ru 0.29 -1.71 2.27; Ru 2.71 0.62 -1.03; Ru -1.33 2.36 -1.21; Ru 1.27 2.65 -0.44; P 0.99 -3.06 0.43; Ru -3.17 1.41 0.28; P -3.44 -0.93 0.14"}, "moving_most_across_the_top": "the guest", "at_the_end": {"neighbours": {"P": {"count": 2, "shortest_Å": 2.54, "mean_Å": 2.58}, "Ru": {"count": 8, "shortest_Å": 2.4, "mean_Å": 2.74}}, "charge_e": 2.0, "volume_Å³": 5.9, "moment_μB": 0.0}, "jump_Å": 2.2, "neighbours_left_behind": 4, "other_atoms_that_moved_over_1_Å": [], "band": [[0.0, 0.0], [0.4, 0.05], [0.8, 0.18], [1.3, 0.32], [1.6, 0.34], [1.8], [2.1, 0.11], [2.2, 0.07]], "moved_with_spin": false, "rise_in_the_cell's_pressure_from_start_to_top_GPa": -0.12, "estimated_change_at_a_relaxed_volume_eV": {"barrier": 0.0}}}, {"hop": 4, "cell": 3, "between_sites_of": "Ru", "barrier_eV": {"r²SCAN": 0.36, "PBEsol": 0.3, "RPBE": 0.36}, "end_over_start_eV": {"r²SCAN": -0.77, "PBEsol": -0.88, "RPBE": -0.76}, "substitution_energy_eV": {"r²SCAN": -1.11, "PBEsol": -1.04, "RPBE": -1.05}, "binding_to_the_vacancy_eV": {"r²SCAN": 0.03, "PBEsol": 0.1, "RPBE": 0.04}, "activation_over_the_host's_own_atom_eV": {"r²SCAN": -0.67, "PBEsol": -0.72, "RPBE": -0.64}, "barrier_of_the_host's_own_atom_eV": {"r²SCAN": 1.0, "PBEsol": 0.92, "RPBE": 0.97}, "vacancy's_formation_energy_with_no_guest_eV": {"r²SCAN": 1.51, "PBEsol": 1.84, "RPBE": 1.46}, "log10_of_the_hop's_rate_per_s": {"100 °C": {"r²SCAN": 8.1, "PBEsol": 8.9, "RPBE": 8.0, "spread": 0.9}, "400 °C": {"r²SCAN": 10.5, "PBEsol": 10.9, "RPBE": 10.4, "spread": 0.5}}, "in_r²SCAN": {"with_no_vacancy": {"distance_from_the_site_Å": 0.1, "neighbours": {"P": {"count": 1, "shortest_Å": 2.47, "mean_Å": 2.47}, "Ru": {"count": 9, "shortest_Å": 2.43, "mean_Å": 2.65}}, "charge_e": 2.1, "volume_Å³": 4.9, "moment_μB": 0.0}, "at_the_start": {"neighbours": {"P": {"count": 1, "shortest_Å": 2.46, "mean_Å": 2.46}, "Ru": {"count": 7, "shortest_Å": 2.42, "mean_Å": 2.63}}, "charge_e": 2.04, "volume_Å³": 5.6, "moment_μB": 0.0, "atoms_near": "Ru -1.33 1.93 -0.58; P 1.33 -1.14 1.73; Ru -1.02 -0.66 -2.21; Ru 0.95 -2.18 -0.92; Ru -0.97 -0.55 2.30; Ru 1.48 2.16 -0.34; Ru 2.35 0.10 -1.59; Ru 1.34 1.22 2.25; Ru 0.26 1.66 -2.63; Ru -3.04 0.31 0.80; Ru -1.41 2.02 2.08; P -2.95 0.49 -1.45; Ru -0.04 -2.99 1.70; Ru 3.19 -1.57 0.23"}, "at_the_top": {"neighbours": {"P": {"count": 2, "shortest_Å": 2.64, "mean_Å": 2.65}, "Ru": {"count": 6, "shortest_Å": 2.42, "mean_Å": 2.61}}, "charge_e": 2.05, "volume_Å³": 6.1, "moment_μB": 0.0}, "moving_most_across_the_top": "the guest", "at_the_end": {"neighbours": {"Ru": {"count": 9, "shortest_Å": 2.54, "mean_Å": 2.66}}, "charge_e": 2.02, "volume_Å³": 5.6, "moment_μB": 0.0}, "jump_Å": 2.43, "neighbours_left_behind": 5, "other_atoms_that_moved_over_1_Å": [], "band": [[0.0, 0.0], [0.0, 0.05], [0.1, 0.02], [0.2, 0.07], [0.5, 0.11], [1.0], [1.6, -0.14], [2.1, -0.7], [2.4, -0.86], [2.4, -0.86], [2.4, -0.82]], "band's_warnings": ["neb_end_point"], "moved_with_spin": false, "rise_in_the_cell's_pressure_from_start_to_top_GPa": -0.11, "estimated_change_at_a_relaxed_volume_eV": {"barrier": 0.0}}}], "run_times": ["r²SCAN relaxations and elastic bands in our DFT code, for a hop into a vacancy, 4 runs (99 atoms): 25 to 40 s each on one H200.", "searches for lower electronic states, and single points in r²SCAN, PBEsol and RPBE, in our DFT code, 10 runs (99 to 100 atoms): 35 to 132 s each on one H200.", "a search for paths on the learned potential PET-MAD-S 1.6, 4 runs (99 atoms): 552 to 689 s each on 4 vCPUs (AMD EPYC).", "r²SCAN relaxations and elastic bands in our DFT code, for a hop into a vacancy, 4 runs (99 atoms): 324 to 795 s each on 16 vCPUs (AMD EPYC).", "r²SCAN relaxations in our DFT code, of a guest on the host's site, 4 runs (100 atoms): 121 to 282 s each on 8 vCPUs (AMD EPYC).", "searches for lower electronic states, and single points in r²SCAN, PBEsol and RPBE, in our DFT code, 4 runs (100 atoms): 835 to 991 s each on 16 vCPUs (AMD EPYC, Intel Xeon).", "r²SCAN relaxation of an element's crystal in our DFT code, 2 runs (1 to 2 atoms): 6 to 12 s each on 8 vCPUs (AMD EPYC).", "PBEsol relaxation of an element's crystal in our DFT code, 2 runs (1 to 2 atoms): 5 to 9 s each on 8 vCPUs (AMD EPYC).", "RPBE relaxation of an element's crystal in our DFT code, 2 runs (1 to 2 atoms): 6 to 8 s each on 8 vCPUs (AMD EPYC).", "searches for lower electronic states, and single points in r²SCAN, PBEsol and RPBE, in our DFT code (100 atoms): 36 s on one H100."]}